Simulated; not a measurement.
{"series": "Permittivity and gap: rutile TiO₂ with n times 1 Y for Ti and 1 Ta for Ti, in the lowest arrangement found, stress-free", "what_changes": "the share", "about": "These values are gathered from the members' own records, and the series may have further members that aren't given here. A pair of members is compared in the methods that have both. The methods disagree on it if two put it in opposite orders, each by more than any stated margin, and it's otherwise too close to tell if one is within that margin. Signs are counted likewise. A percentage is null where the mean size is within the margin. Agreement between methods doesn't show that they're right.", "quantities": [{"quantity": "1000 over the mean static permittivity", "methods_and_checks": [{"for": ["n = 0"], "about": "DFT in VASP at 0 K, in small ordered cells, from structures that the learned potential PET-MAD proposed. Each functional has its own relaxations. A ferroelectric cell's permittivity is that of one frozen domain. So a dopant or strain that makes it more polar can lower it here, and yet raise it at room temperature, by bringing the Curie point nearer. No such permittivity has a check against measurements. Of the checks against measurements that bear on such cells, r²SCAN+rVV10 passed 1 and missed 2, as the members' records say. Undoped rutile TiO₂ is much too soft here. Its permittivity in r²SCAN+rVV10 is about 270 along a and 440 along c, against a measured 90 and 167 at room temperature, and 115 and 251 at 4 K (Samara and Peercy). So it probably turns polar too readily with strain or dopants. In PBEsol even the stress-free crystal distorts, by its vibration at (½, ½, ¼), which the real one doesn't."}, {"for": ["n = 1 in 16 formula units, Ti₁₄YTaO₃₂", "n = 1 in 8 formula units, Ti₆YTaO₁₆"], "about": "DFT in VASP at 0 K, in small ordered cells, from structures that the learned potential PET-MAD proposed. Each functional has its own relaxations. A ferroelectric cell's permittivity is that of one frozen domain. So a dopant or strain that makes it more polar can lower it here, and yet raise it at room temperature, by bringing the Curie point nearer. No such permittivity has a check against measurements. Of the checks against measurements that bear on such cells, r²SCAN+rVV10 passed 1 and missed 3, as the members' records say. It missed the check of changes with doping and alloying. A doped cell is one arrangement in one shape of cell, either of which can decide the sign of a change. Undoped rutile TiO₂ is much too soft here. Its permittivity in r²SCAN+rVV10 is about 270 along a and 440 along c, against a measured 90 and 167 at room temperature, and 115 and 251 at 4 K (Samara and Peercy). So it probably turns polar too readily with strain or dopants. In PBEsol even the stress-free crystal distorts, by its vibration at (½, ½, ¼), which the real one doesn't."}], "members": [{"member": "n = 0", "note": "Its own record lists a doubt.", "PBEsol": 2.1, "LDA": 4.1}, {"member": "n = 1 in 16 formula units, Ti₁₄YTaO₃₂", "note": "By formal charges, its ions' shifts give a polarisation in µC/cm² of 8.2 in r²SCAN+rVV10, 13.8 in PBEsol and 3.9 in the LDA. Its own record lists a doubt.", "PBEsol": 3.9}, {"member": "n = 1 in 8 formula units, Ti₆YTaO₁₆", "note": "As the cell repeats, its added Y and Ta atoms form endless rows of sites under 4.7 Å apart. By formal charges, its ions' shifts give a polarisation in µC/cm² of 4.2 in r²SCAN+rVV10, 5.6 in PBEsol and 3.2 in the LDA. Its own record lists a doubt.", "PBEsol": 5.2, "LDA": 8.9}]}, {"quantity": "the permittivity between fields of ±1 MV/cm along the most polarisable axis", "methods_and_checks": [{"for": ["n = 0"], "about": "DFT in VASP at 0 K, in small ordered cells, from structures that the learned potential PET-MAD proposed. Each functional has its own relaxations. Of the checks against measurements that bear on such cells, r²SCAN+rVV10 passed none and missed 1, as the members' records say."}, {"for": ["n = 1 in 16 formula units, Ti₁₄YTaO₃₂", "n = 1 in 8 formula units, Ti₆YTaO₁₆"], "about": "DFT in VASP at 0 K, in small ordered cells, from structures that the learned potential PET-MAD proposed. Each functional has its own relaxations. Of the checks against measurements that bear on such cells, r²SCAN+rVV10 passed none and missed 1, as the members' records say. A doped cell is one arrangement in one shape of cell, either of which can decide the sign of a change."}], "members": [{"member": "n = 0", "note": "Its own record lists a doubt.", "PBEsol": 415.0, "LDA": 272.0}, {"member": "n = 1 in 16 formula units, Ti₁₄YTaO₃₂", "note": "Its own record lists a doubt.", "PBEsol": 283.0, "LDA": 193.0}, {"member": "n = 1 in 8 formula units, Ti₆YTaO₁₆", "note": "As the cell repeats, its added Y and Ta atoms form endless rows of sites under 4.7 Å apart. Its own record lists a doubt.", "PBEsol": 129.0, "LDA": 109.0}], "agreement": {"margin": 8.2, "all methods": {"on_each_member's_sign": {"agree": 3, "disagree": 0}, "on_each_pair's_order": {"agree": 3, "disagree": 0}}}}, {"quantity": "the gap, in eV", "methods_and_checks": [{"for": ["n = 0"], "about": "DFT in VASP at 0 K, in small ordered cells, from structures that the learned potential PET-MAD proposed. Each functional has its own relaxations, but for the hybrids and any G₀W₀, which are on the r²SCAN+rVV10 structures. Of the checks against measurements that bear on such cells, HSE06 passed 1 and missed none, as the members' records say."}, {"for": ["n = 1 in 16 formula units, Ti₁₄YTaO₃₂", "n = 1 in 8 formula units, Ti₆YTaO₁₆"], "about": "DFT in VASP at 0 K, in small ordered cells, from structures that the learned potential PET-MAD proposed. Each functional has its own relaxations, but for the hybrids and any G₀W₀, which are on the r²SCAN+rVV10 structures. Of the checks against measurements that bear on such cells, HSE06 passed 1 and missed none, as the members' records say. A doped cell is one arrangement in one shape of cell, either of which can decide the sign of a change."}], "members": [{"member": "n = 0", "note": "Its own record lists a doubt.", "PBEsol": 1.87, "LDA": 1.84, "HSE06": 3.4, "dielectric-dependent hybrid": 3.0, "G₀W₀": 3.56}, {"member": "n = 1 in 16 formula units, Ti₁₄YTaO₃₂", "note": "Its own record lists a doubt.", "PBEsol": 1.92, "LDA": 1.79, "HSE06": 3.37, "dielectric-dependent hybrid": 3.06}, {"member": "n = 1 in 8 formula units, Ti₆YTaO₁₆", "note": "As the cell repeats, its added Y and Ta atoms form endless rows of sites under 4.7 Å apart. Its own record lists a doubt.", "PBEsol": 2.09, "LDA": 2.02, "HSE06": 3.61, "dielectric-dependent hybrid": 3.43}], "agreement": {"margin": 0.02, "all methods": {"on_each_member's_sign": {"agree": 3, "disagree": 0}, "on_each_pair's_order": {"agree": 2, "disagree": 1}}}}]}